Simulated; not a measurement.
{"formula": "BaCuCrS3", "space_group": "Cmcm", "property": "refractive index and optical absorption", "method": {"name": "r²SCAN by independent particles, moved to HSE06's gap, without excitons, local fields, phonons or spin–orbit coupling", "program": "dft", "known_error": "We have no test on magnets, and in our tests on 54 other crystals with direct gaps over 1.2 eV, it missed the refractive index measured below the gap by 3% on average."}, "notes": ["HSE06 can open a false gap in a magnetic chalcogenide, pnictide or intermetallic compound of V, Cr, Fe, Co or Ni that is really a metal, or make a real gap far too wide: in one of our tests three times the measured one.", "The onsets share the error of HSE06's gap. In our tests on 44 magnetic insulators of 3d metals, HSE06 missed the measured gap, mostly an edge of absorption, by 0.7 eV on average, and was usually too wide.", "The remaining notes are on the crystal's structure and ground state.", "r²SCAN can choose the wrong magnetic order, or give one to a crystal that really has none."], "caution": "Some of these results are doubtful; see the notes after them.", "structure": {"cell": {"a": 3.823, "b": 13.205, "c": 9.531}, "sites": [["Ba", "4c", 0, 0.2518, 0.25], ["Cu", "4c", 0, 0.5327, 0.25], ["Cr", "4a", 0, 0, 0], ["S", "4c", 0, 0.9387, 0.25], ["S", "8f", 0, 0.3799, 0.5446]], "relaxed_in": "r²SCAN", "starting_structure": "a calculated one from the Alexandria database"}, "values": {"refractive_index_at_long_wavelengths": 2.91, "electronic_permittivity": 8.47, "refractive_index_at_589_nm": 2.92, "refractive_index_at_589_nm_by_polarisation": {"along a": 3.17, "along b": 2.6, "along c": 2.99}, "birefringence_at_long_wavelengths": 0.415, "birefringence_at_589_nm": 0.574, "abbe_number": null, "onset_of_direct_absorption_at_1_per_μm_eV": 1.2, "onset_above_band_gap_eV": 0.39, "onset_of_direct_absorption_at_10_per_μm_eV": 1.47, "direct_absorption_at_589_nm_per_μm": 16, "efficiency_of_an_ideal_solar_cell_0.5_μm_thick_by_direct_absorption_percent": 19.2}, "ground_state": {"method": "r²SCAN", "program": "dft", "energy_above_hull_meV_per_atom": 21, "magnetic_order": "ferromagnetic"}, "notes_on_the_results": {"notes": ["Every transition is moved up by 0.57 eV, which makes the least direct gap 1.14 eV, as in HSE06. The band gap in HSE06 is 0.81 eV, and without phonons nothing is absorbed between the two.", "The transition across r²SCAN's least direct gap, at Γ, is weak: its Kane energy 2|p|²/m is 0.21 eV, as a mean over polarisations (0.63 along a, 0.00 along b and 0.00 along c). The first transition at that point whose mean Kane energy is 1 eV or more lies 1.67 eV higher.", "Some polarisation reaches 1 per μm at 1.15 eV, and at 1.49 eV all of them do, a spread of 0.34 eV. By axis, it is first reached at 1.15 eV along a, 1.49 eV along b and 1.33 eV along c.", "Up to 8 eV, the mean ε₂, smoothed, has peaks of 3.9 at 1.5 eV, 4.5 at 2.1 eV, 7.0 at 3.6 eV and 7.9 at 6.0 eV.", "Light of 589 nm lies above the direct gap, so the index there is the real part of a complex one, which we haven't tested and which can change fast with the wavelength. The mean index doesn't rise from 656 nm to 486, where it is 3.24 and 2.82, so it has no Abbe number.", "Sunlight (AM1.5G) offers 53.7 mA/cm² above the band gap of 0.81 eV, of which a film 500 nm thick on a mirror, with no reflection at its front, absorbs 39.9 by direct transitions. With only the radiative loss of a perfect absorber with that gap, a film's efficiency would be 19.2%. With so indirect a gap a real film also absorbs with a phonon's help, as silicon does, and could be far more efficient. That is as uncertain as the absorption near the edge.", "The shift exceeds the gap that it corrects, so the strength of the absorption near the edge is uncertain. Where that absorption is strong, the index is uncertain too, even at long wavelengths. In a magnet one shift for all transitions is crude, and those within an ion's own shell, which colour many such crystals, are missing.", "The remaining notes are on the crystal's structure and ground state.", "Calculated moments can open a gap as narrow as this crystal's in one that is really a metal, as r²SCAN's do in TaSe₂, though a real gap may also be wider."]}, "run_times": {"this_property": ["HSE06 single point with band energies (12 atoms, 48 k-points, bands at 2 k-points, spin-polarised): 54 s on 16 vCPUs (AMD EPYC).", "PBEsol+U single point, 6 runs (12 atoms, 12 k-points, spin-polarised): 7 to 10 s each on 4 vCPUs (AMD EPYC), summing to 51 s.", "PBEsol+U search for the lowest filling of the orbitals (12 atoms, 12 k-points, spin-polarised, light settings): 6 s on 4 vCPUs (AMD EPYC).", "HSE06 single point with band energies (12 atoms, 48 k-points, bands at 2 k-points, spin-polarised): 3.1 min on 16 vCPUs (AMD EPYC).", "r²SCAN single point with independent-particle optics, 2 runs (12 atoms, 160 k-points, spin-polarised): 80 s (1 k-point for the optics, 38 empty bands) and 25 min (67 empty bands) on 4 vCPUs (AMD EPYC).", "Together these used 2.9 vCPU-hours."]}}